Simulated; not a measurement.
{"formula": "BAs", "space_group": "P6_3mc", "property": "surface energy and band edges", "of": {"face": "(1 1 -2 0)", "termination": "BAs, with BAs at 1.68 Å beneath it as cut"}, "method": {"name": "r²SCAN on a slab, with HSE06 for the band edges that are marked so", "program": "dft", "known_error": "In our tests on ten faces, ionisation energies were on average 0.4 eV off in HSE06 and 0.8 in r²SCAN, and up to 1.1 and 1.7 too low (MgO), and seven faces' affinities 0.3 and 0.4 eV off on average, and up to 0.9 and 1.2; the surface energy is untested."}, "notes": ["The band edges are the crystal's own, and leave out the face's states in the gap.", "The cut breaks 12.3 B–As (2.07 Å) bonds per nm², for the two new faces together.", "The slab is bare and stoichiometric. A learned potential (PET-OMat) chose its cut and starting positions, from which r²SCAN relaxed it, with its middle held. A reconstruction may have been missed.", "The remaining notes are on the crystal's structure and ground state.", "The gap in r²SCAN is typically 20 to 30% too narrow, by our tests."], "caution": "The crystal's structure or ground state is in some doubt; see the notes after the results.", "values": {"surface_energy_J_per_m2": 1.32, "ionisation_energy_eV": 4.67, "electron_affinity_eV": 3.34, "ionisation_energy_hse06_eV": 4.91, "electron_affinity_hse06_eV": 3.13, "gap_at_face_eV": 0.53, "empty_surface_states_below_conduction_bottom_eV": 0.79, "tensile_surface_stress_averaged_over_directions_N_per_m": -0.3, "outer_atoms_move_out_from_slab_middle_A": {"B": -0.36, "As": 0.09}}, "structure": {"cell": {"a": 3.366, "c": 5.574}, "sites": [["B", "2b", "1/3", "2/3", 0], ["As", "2b", "1/3", "2/3", 0.3742]], "relaxed_in": "r²SCAN", "starting_structure": "a calculated one from the Alexandria database", "slab": {"atoms": 40, "thickness_A": 16.8, "surface_cell": {"a": 5.57, "b": 5.83, "gamma": 90.0}}}, "ground_state": {"method": "r²SCAN", "program": "dft", "energy_above_hull_meV_per_atom": 30, "magnetic_order": "none"}, "notes_on_the_results": {"notes": ["The remaining notes are on the crystal's structure and ground state.", "Another structure of this formula, a measured one (COD 9008833) in space group F-43m, lies 12 meV per atom below the crystal."]}, "run_times": {"this_property": ["The learned potential PET-OMat, first guess at the structure, which DFT may not use (4 atoms): 11 s on 4 vCPUs (AMD EPYC).", "The learned potential PET-OMat, screening and relaxations of candidate slabs, 4 runs (at most 128 atoms): from 19 s (1 face) to 2.9 min (12 faces) on 16 vCPUs, summing to 4.5 min.", "r²SCAN relaxation in a fixed cell (20 atoms, 15 k-points, cell with vacuum, 4 steps): 24 s on 4 vCPUs (Intel Xeon).", "r²SCAN relaxation in a fixed cell, 6 runs (cell with vacuum): from 7 s (40 atoms, 9 k-points, 4 steps) to 89 s (24 atoms, 66 k-points, 6 steps) on 16 vCPUs, summing to 3.7 min.", "r²SCAN single point, 12 runs: from 5 s (4 atoms, 180 k-points) to 81 s (4 atoms, 3,978 k-points) on 4 vCPUs (Intel Xeon), summing to 4.4 min.", "r²SCAN single point, 8 runs (cell with vacuum): from 6 s (24 atoms, 24 k-points) to 2.0 min (32 atoms, 153 k-points) on 16 vCPUs, summing to 6.9 min.", "r²SCAN single point with band energies, 2 runs (cell with vacuum): 17 s (28 atoms, 54 k-points, bands at 37 k-points) and 77 s (40 atoms, 30 k-points, bands at 28 k-points) on 16 vCPUs.", "r²SCAN single point with band energies, 2 runs (4 atoms, bands at 1 k-point): 5 s (320 k-points) and 5 s (144 k-points) on 4 vCPUs (Intel Xeon).", "HSE06 single point with band energies (4 atoms, 320 k-points, bands at 1 k-point): 12 s on 16 vCPUs (AMD EPYC).", "HSE06 single point, 3 runs (cell with vacuum): from 12 s (20 atoms, 15 k-points) to 2.5 min (24 atoms, 24 k-points) on 16 vCPUs, summing to 3.0 min.", "Together these used 5.6 vCPU-hours.", "These runs were for 4 cuts of its faces together."]}}